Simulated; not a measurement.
{"formula": "KV2Br8", "space_group": "C2/m", "property": "orbital make-up of the electronic states", "method": {"name": "r²SCAN+U+rVV10 (U = 1 eV on V), with Löwdin's projections of the states", "program": "our DFT code", "known_error": "In our tests on eleven compounds of Cr to Ni, VASP's U, which acts on other orbitals than our DFT code's, gave the d states 1 to 9 points more of the valence edge, in one made the lowest empty state another band's, and moved the d states' centre up by up to 0.4 eV and the anion's p down by up to 0.6 in the five where those were compared, while another choice of orbitals often changes a share by 10 to 60% of itself."}, "notes": ["Our DFT code projects the states on free atoms' orbitals, made orthogonal by Löwdin's method, and our own script averages over energy, so counts and shares are approximate.", "A shell's centre is the mean energy of the middle 80% of its filled states, over all its element's atoms, and its marks are the means around their 10% and 90% points. Its count includes its share of the bonds, so a formally empty shell has one too.", "Energies are from the Fermi level, and states are counted down to −17 eV. A shell may have gaps between its marks, so its centre is a mean and needn't be a level. Weight in a distant band can pull a mark far out, and the centre too.", "The U lowers the filled states of the shell that it acts on and raises the empty ones, so these figures depend on its size.", "Densities of states are of both spins, and are converged to about 5%, except beside narrow peaks and in dips. Those at the Fermi level are averaged over about 0.1 eV, so beside a steep edge they take in its tail.", "The empty d shell of K isn't projected on, though those of Ca, Sr and Ba are. So the other atoms' figures take in part of that weight, and can read up to about a fifth higher than they would beside one of those three.", "The rest of the states lies in shells that aren't named, such as most elements' outer s, or in no orbital, as between the atoms. Most metals' empty p shells aren't projected on, so their neighbours' counts and shares take in part of that weight.", "These states are calculated without spin–orbit coupling, which would split Br 4p.", "The remaining notes are on the crystal's structure and ground state.", "r²SCAN+U+rVV10 can choose the wrong magnetic order, or give one to a crystal that really has none."], "caution": "The crystal's structure or ground state is in some doubt; see the notes after the results.", "structure": {"cell": {"a": 13.236, "b": 7.452, "c": 8.162, "beta": 106.41}, "sites": [["K", "2a", 0, 0, 0], ["V", "4i", 0.2036, 0, 0.6884], ["Br", "4i", 0.1577, 0, 0.3907], ["Br", "4i", 0.3857, 0, 0.8047], ["Br", "8j", 0.1319, 0.2515, 0.7849]], "relaxed_in": "r²SCAN+U+rVV10 (U = 1 eV on V)", "starting_structure": "a calculated one from the Alexandria database"}, "values": {"filled_shells": {"K 3p": {"electrons_per_atom": 6.0, "centre_eV": -13.24, "lower_mark_eV": -13.3, "upper_mark_eV": -13.2}, "V 3d": {"electrons_per_atom": 3.5, "centre_eV": -2.42, "lower_mark_eV": -4.3, "upper_mark_eV": -0.2}, "Br 4p": {"electrons_per_atom": 5.4, "centre_eV": -2.52, "lower_mark_eV": -3.7, "upper_mark_eV": -1.4}}, "states_at_the_fermi_level_per_eV_per_atom": 0.5, "mean_states_per_eV_per_atom_in_ranges_from_the_fermi_level": {"−1.5 to 0 eV": 0.48, "−0.3 to 0 eV": 0.58, "0 to 0.3 eV": 0.3, "0 to 1.5 eV": 0.068}, "shares_at_the_fermi_level_percent": {"V 3d": 57, "Br 4p": 42, "the rest": 1}, "states_at_the_fermi_level_per_eV_per_atom_of_its_element": {"V 3d": 1.57, "Br 4p": 0.28}}, "ground_state": {"method": "r²SCAN+U+rVV10", "program": "our DFT code", "energy_above_hull_meV_per_atom": 110, "magnetic_order": "ferromagnetic"}, "notes_on_the_results": {"notes": ["Within 1.5 eV of the Fermi level the density of states, per eV and atom and averaged over about 0.1 eV, is highest (2.17) at −1.45 eV. It stays above half of that from −2.08 to −1.32 eV, which reaches beyond those 1.5 eV. Unaveraged, it is under 0.002, as in a gap or a very light band, from about +0.27 to +1.42 eV.", "The remaining notes are on the crystal's structure and ground state.", "The crystal's relaxation moved far from the starting structure.", "The electrons with a U may settle in several states, and this is the lowest that a search found in this cell.", "The ground state's Fermi level lies about 0.2 eV below a gap of about 1.2 eV, with 1 hole between them for every 11 atoms.", "The crystal comes out as a metal with its U, which suits insulators: a U favours moments, and an order of charges or orbitals that would open a gap can be missed."]}, "run_times": {"this_property": ["Our DFT code, r²SCAN+U+rVV10 single point with density of states (11 atoms, 180 k-points, 1,089-point k-mesh for the density of states, spin-polarised): 2.5 min on 16 vCPUs (Intel Xeon)."]}}